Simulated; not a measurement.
{"formula": "K3OI", "space_group": "Pm-3m", "property": "relaxed structure and formation energy", "method": {"name": "r²SCAN+rVV10", "program": "dft", "known_error": "On compounds with a large volume per atom in our tests, it missed measured formation enthalpies by 0.06 eV per atom and volumes by 1.7% on average. Its competing phases and elements may have used one too. Put on one zero, their energies agreed within 0.13 meV per atom in nine of ten, but about one magnetic run in fifty ended in another state."}, "notes": ["A learned potential took the relaxation's first steps, and DFT finished it. No distortion of lower symmetry was looked for, except any that an order of spins or orbitals brings, so the crystal may be unstable against one.", "The values with spin–orbit coupling rest on a further run, with no atom moved. All the others leave it out.", "The hull is built from a list of measured and predicted phases of these elements, in the same method. Most of those were relaxed by a learned potential and then loosely by DFT, which in a few left the potential's cell as it was.", "The formation energy is relative to bcc K, O₂ molecules and solid I₂.", "The gap in r²SCAN+rVV10 is typically 20 to 30% too narrow, by our tests."], "caution": "Some of these results are doubtful; see the notes after them.", "values": {"formation_energy_eV_per_atom": -1.441, "energy_above_hull_meV_per_atom": 0, "cohesive_energy_eV_per_atom": 2.85, "band_gap_eV": 1.58, "gap_is_direct": true, "least_direct_gap_eV": 1.58, "density_g_per_cm3": 2.99, "volume_Å3_per_atom": 28.94, "magnetic_order": "none", "formation_energy_with_spin_orbit_eV_per_atom": -1.435, "band_gap_with_spin_orbit_eV": 1.58, "least_direct_gap_with_spin_orbit_eV": 1.58, "dimensions_of_bonding": 3, "is_polar": false, "nearest_neighbours_Å": {"K–O": 2.62, "K–I": 3.71}, "neighbours": {"K": "2 O at 2.62 Å (180° apart), 8 K at 3.71 Å and 4 I at 3.71 Å [KO₂I₄ octahedron]", "O": "6 K at 2.62 Å", "I": "12 K at 3.71 Å"}, "lowest_mixture_of_other_formulas": [{"formula": "K10O3I4", "space_group": "I4/mmm", "share_of_atoms": 0.85, "formation_energy_eV_per_atom": -1.476, "structure_is_from": "Alexandria"}, {"formula": "K2O", "space_group": "Fm-3m", "share_of_atoms": 0.15, "formation_energy_eV_per_atom": -1.214, "structure_is_from": "the Materials Project"}], "energy_above_that_mixture_meV_per_atom": -4}, "measured": ["Measured at an unlisted temperature: a = 5.283 Å (Sitta et al., Zeitschrift für Kristallographie 196, 193, 1991; COD 8103885). The relaxed volume is 1.9% smaller.", "Measured: volume 29.49 Å³/atom (diffraction)."], "structure": {"cell": {"a": 5.25}, "sites": [["K", "3c", 0, 0.5, 0.5], ["O", "1b", 0.5, 0.5, 0.5], ["I", "1a", 0, 0, 0]], "relaxed_in": "r²SCAN+rVV10", "before_relaxation": {"source": "a measured one from the Crystallography Open Database", "space_group": "Pm-3m", "cell": {"a": 5.283}, "sites": [["K", "3c", 0, 0.5, 0.5], ["O", "1b", 0.5, 0.5, 0.5], ["I", "1a", 0, 0, 0]]}}, "notes_on_the_results": {"notes": ["Learned potentials relaxed some other structures of this formula and put them higher, and DFT didn't calculate them, so one may still be lower. The nearest is in space group P6_3/mmc, and is estimated to lie about 45 meV per atom higher.", "The relaxed crystal is itself among the listed phases, one from the Materials Project, and the Materials Project or the COD lists a sample in its space group.", "No moments survive from a start with parallel spins.", "The band gap is direct, at Γ."]}, "run_times": {"relaxation_and_ground_state": ["r²SCAN+rVV10 single point, 3 runs (5 atoms): from 5 s (54 k-points) to 8 s (54 k-points, spin-polarised) on 4 vCPUs (AMD EPYC), summing to 19 s.", "r²SCAN+rVV10 relaxation (5 atoms, 54 k-points, 4 steps): 7 s on 4 vCPUs (AMD EPYC).", "r²SCAN+rVV10 single point with band energies, 2 runs (5 atoms, 54 k-points): 5 s (bands at 36 k-points) and 5 s (bands at 2 k-points) on 4 vCPUs (AMD EPYC).", "r²SCAN+rVV10+SOC single point with band energies (5 atoms, 54 k-points, bands at 7 k-points): 8 s on 4 vCPUs (AMD EPYC).", "Together these used 2.9 vCPU-minutes."]}}